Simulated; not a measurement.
{"formula": "La6SiAs2Te3", "space_group": "C2/m", "property": "plasma frequency and Fermi velocity", "method": {"name": "r²SCAN+rVV10", "program": "The DFT code and BoltzTraP2 26.3.1", "known_error": "In our tests on 28 metals, its plasma frequencies missed the measured ones by 13% in the median and were mostly too high, most of all in the magnets Fe and FeSn, at 1.7 and 2.6 times the measured."}, "notes": ["BoltzTraP2 interpolated the bands from 1171 irreducible k-points. The sums over the Fermi surface are at 300 K, without spin–orbit coupling. The plasma frequency is Drude's, unscreened. All electrons are taken to have one mean free path λ, which isn't calculated. Correlations that make electrons heavier are left out."], "structure": {"cell": {"a": 19.635, "b": 4.443, "c": 9.032, "beta": 104.65}, "sites": [["La", "4i", 0.1594, 0, 0.0955], ["La", "4i", 0.172, 0, 0.5692], ["La", "4i", 0.4952, 0, 0.7664], ["Si", "2a", 0, 0, 0], ["As", "4i", 0.3326, 0, 0.665], ["Te", "2c", 0, 0, 0.5], ["Te", "4i", 0.3323, 0, 0.1672]], "relaxed_in": "r²SCAN+rVV10", "starting_structure": "a calculated one from the Alexandria database"}, "values": {"plasma_frequency_eV": 3.3, "rms_fermi_velocity_1e5_m_per_s": 5.98, "resistivity_times_mean_free_path_1e-16_ohm_m2": 27.8, "lowest_plasma_frequency_eV": 3.0, "highest_plasma_frequency_eV": 3.5, "resistivity_times_mean_free_path_along_best_axis_1e-16_ohm_m2": 25.4, "resistivity_times_mean_free_path_along_worst_axis_1e-16_ohm_m2": 31.6}, "ground_state": {"method": "r²SCAN+rVV10", "program": "dft", "energy_above_hull_meV_per_atom": 1, "magnetic_order": "none"}, "notes_on_the_results": {"notes": ["The plasma frequency is 3.50 eV along b, 3.38 at 20° from [101] and 3.00 at 22° from [10−1], with a root mean square of 3.30. On their own k-mesh, these sums have 0.37 states per eV and atom at the Fermi level.", "The resistivity times λ is 25.4 × 10⁻¹⁶ Ω m² along b, 27.0 at 21° from [101] and 31.6 at 20° from [10−1], with a harmonic mean of 27.8."]}, "run_times": {"this_property": ["r²SCAN+rVV10 single point with band energies, 7 runs (12 atoms, 135 k-points): from 17 s (bands at 64 k-points) to 85 s (bands at 1,171 k-points) on 16 vCPUs (AMD EPYC), summing to 4.6 min.", "BoltzTraP2, band interpolation and Boltzmann transport, 4 runs (12 atoms, 4 bands): from 2 s (64 irreducible k-points) to 7 s (1,171 irreducible k-points) on 4 vCPUs (AMD EPYC), summing to 14 s.", "Together these used 74 vCPU-minutes."]}}